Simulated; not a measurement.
{"material": "P-6m2 LiPd(10-10) on Fm-3m NbN(100)", "family": "joints between two conductors", "design": {"substrate": "NbN", "film": "LiPd", "fit": 1}, "method": "One abrupt interface between two stoichiometric slabs in vacuum, at 0 K, with the film strained to the substrate. Indices are on the axes of each space group's standard setting. Each crystal was relaxed beforehand in r²SCAN+rVV10 in VASP. The learned potential PET-MAD ranked its faces and endings, and with D3 chose the arrangement, and but for magnetic metals and some other magnets set the film's thinning and inner displacements and each slab's far face, which DFT holds as they are. r²SCAN+rVV10 in our DFT code (PAW, 480 eV, dipole correction) relaxed up to 6 Å on each side of the interface, and the same atoms of each slab alone, for up to three pairs of endings. The values are those of the pair with the highest work of separation less the cost of its two cuts, which is the potential's less what the bare slabs gain in DFT.", "check_against_measurements": {"summary": "The works were compared with published values for 30 pairs. The 6 pairs of solid elements, whose values rest on estimated surface energies, were 0.27 J/m² off (root mean square), but the 24 of a metal on a carbide, nitride or boride, mostly measured as liquid drops and then raised by 28% (the median by which the solid metals' calculated surface energies exceed their liquids' measured surface tensions), were 1.3 J/m² too high on average, and their differences hardly beat predicting none (1.15 against 1.26 J/m²). The work functions of 41 faces, nearly all of elements, were 0.31 eV off, and 0.11 eV too low on average. Works between other compounds, and the distance, are unchecked. About a fifth of the library was added after this comparison: most of its magnets, ordered alloys and semimetals, every crystal of over 24 atoms, and those with Pr, Nd or a noble gas.", "properties": {"work of separation": {"bar": "missed, with an error in a change of 1.18 J/m², against a bar of 0.45 and 1.44 for predicting no change", "least_change_taken_as_resolved": "1.45 J/m²"}, "contact potential": {"bar": "missed, with an error in a change of 0.41 eV, against a bar of 0.30 and 0.82 for predicting no change", "least_change_taken_as_resolved": "0.45 eV"}}}, "warnings": ["Nothing tests how far the two crystals would react in time, or whether this interface could be grown. Other faces, endings or oxygen contents can give very different values."], "substrate": {"formula": "NbN", "space_group": "Fm-3m", "lattice_lengths_A": [4.404, 4.404, 4.404], "face": "(100)", "cells_in_the_ending": 1, "outer_planes_before_relaxing": "NbN, NbN at 2.2 Å", "on_the_relaxed_bare_face": "each element's outermost atom lies at a depth of 0.0 Å for N and 0.4 Å for Nb", "bare_work_function_eV": 3.07}, "film": {"formula": "LiPd", "space_group": "P-6m2", "lattice_lengths_A": [2.76, 2.76, 4.127], "face": "(10-10)", "cells_in_the_ending": 1, "outer_planes_before_relaxing": "Pd, Li at 0.8 Å, Pd at 2.4 Å", "on_the_relaxed_bare_face": "each element's outermost atom lies at a depth of 0.0 Å for Pd and 0.3 Å for Li", "note": "The lattice lengths are the unstrained crystal's, and the bare levels the strained film's.", "bare_work_function_eV": 4.52}, "fit": "5 cells of LiPd(10-10) on 6 of NbN(100), with [2-423] along [01-3], in 58.2 Å² and 122 atoms; the film is strained by +1.2% and +0.9% in the plane and −0.5% along its normal", "values": {"work_of_separation_J_per_m2": 2.08, "shortest_distance_across_A": 2.1, "contact_potential_eV": 1.45}, "standard_errors": {}, "definitions": {"work_of_separation_J_per_m2": "The energy to part the interface into two relaxed slabs, with the film still strained.", "shortest_distance_across_A": "The shortest distance between an atom of the substrate and one of the film.", "contact_potential_eV": "The film's work function less the substrate's, on the bare faces that join."}, "search": ["the learned potential PET-MAD, with D3's dispersion, relaxed 32 placings, and has a work of separation of 2.21 J/m² for this one", "NbN ends, before relaxing and in one cell of its face, in NbN, NbN at 2.2 Å", "LiPd ends, before relaxing and in one cell of its face, in Pd, Li at 0.8 Å, Pd at 2.4 Å"], "other_endings": [], "bonding": "shortest distance across 2.10 Å (Li–N, the film's atom first); contacts within 1.17 times their covalent radii and 0.7 Å of both atoms' shortest: Li–N 1.7 per nm² at 2.10 Å, Pd–N 3.4 per nm² at 2.13–2.24 Å, Pd–Nb 10.3 per nm² at 2.62–3.28 Å, Li–Nb 6.9 per nm² at 3.18–3.30 Å", "structure": {"cell_A": [[3.114, 6.229, 0.0], [-6.229, 6.229, 0.0], [0.0, 0.0, 38.4]], "symbols": "Nb N Nb N Nb N Nb N Nb N Nb N Nb N Nb N Nb N Nb N Nb N Nb N Nb N Nb N Nb N Nb N Nb N Nb N Nb N Nb N Nb N Nb N Nb N Nb N Nb N Nb N Nb N Nb N Nb N Nb N Nb N Nb N Nb N Nb N Nb N Nb N Li Pd Li Pd Li Pd Li Pd Li Pd Li Pd Li Pd Li Pd Li Pd Li Pd Li Pd Li Pd Li Pd Li Pd Li Pd Li Pd Li Pd Li Pd Li Pd Li Pd Li Pd Li Pd Li Pd Li Pd Li Pd", "substrate_atoms": 72, "positions_from_the_learned_potential_A": [[-1.55, 4.67, 7.6], [-3.11, 3.12, 7.32], [-3.11, 3.12, 9.52], [-1.56, 4.67, 9.71], [-1.56, 4.67, 11.87], [-3.11, 3.11, 11.87], [-2.81, 3.17, 14.01], [-1.5, 4.91, 14.1], [-1.33, 4.61, 16.3], [-3.08, 3.18, 16.23], [-2.86, 3.19, 18.43], [-1.43, 4.79, 18.59], [-1.55, 7.79, 7.6], [-3.11, 6.23, 7.32], [-3.11, 6.23, 9.52], [-1.56, 7.79, 9.71], [-1.56, 7.79, 11.87], [-3.11, 6.23, 11.87], [-3.03, 6.45, 14.07], [-1.24, 7.82, 14.01], [-1.56, 7.84, 16.18], [-2.89, 6.14, 16.29], [-3.12, 6.29, 18.42], [-1.38, 7.78, 18.32], [-4.67, 4.67, 7.6], [-3.11, 9.34, 7.32], [-3.11, 9.34, 9.52], [-4.67, 4.67, 9.71], [-4.67, 4.67, 11.87], [-3.11, 9.34, 11.87], [-2.9, 9.29, 14.05], [-4.44, 4.67, 14.11], [-4.57, 4.78, 16.39], [-3.04, 9.45, 16.28], [-2.85, 9.43, 18.42], [-4.5, 4.69, 18.62], [-4.67, 7.79, 7.6], [-6.22, 6.23, 7.32], [-6.23, 6.23, 9.52], [-4.67, 7.79, 9.71], [-4.67, 7.79, 11.87], [-6.23, 6.23, 11.87], [-5.93, 6.27, 14.01], [-4.63, 8.02, 14.0], [-4.45, 7.72, 16.16], [-6.16, 6.32, 16.23], [-6.12, 6.17, 18.44], [-4.56, 7.86, 18.33], [1.56, 4.67, 7.6], [0.01, 3.12, 7.32], [0.0, 3.12, 9.52], [1.56, 4.67, 9.71], [1.56, 4.67, 11.87], [0.0, 3.11, 11.87], [0.06, 3.34, 14.02], [1.85, 4.7, 14.12], [1.6, 4.75, 16.35], [0.25, 3.04, 16.2], [0.13, 3.19, 18.34], [1.72, 4.62, 18.63], [-1.55, 1.56, 7.6], [0.01, 6.23, 7.32], [0.0, 6.23, 9.52], [-1.56, 1.56, 9.71], [-1.56, 1.56, 11.87], [0.0, 6.23, 11.87], [0.24, 6.19, 13.99], [-1.31, 1.55, 14.08], [-1.46, 1.71, 16.32], [0.09, 6.36, 16.19], [0.15, 6.2, 18.34], [-1.4, 1.56, 18.5], [-2.61, 10.31, 31.08], [-5.41, 6.57, 30.15], [-4.47, 4.71, 28.63], [2.69, 5.96, 27.81], [-2.61, 10.32, 26.24], [-5.42, 6.58, 25.46], [-4.48, 4.71, 23.86], [2.67, 5.95, 23.09], [-3.27, 5.32, 21.46], [-5.36, 6.62, 20.89], [-1.37, 1.59, 31.08], [-1.05, 4.08, 30.15], [-0.11, 2.22, 28.63], [-2.29, 3.47, 27.81], [-1.36, 1.6, 26.24], [-1.04, 4.08, 25.44], [-0.15, 2.2, 23.73], [-2.27, 3.48, 23.09], [1.06, 2.84, 21.43], [-1.14, 4.21, 20.71], [-3.23, 5.33, 31.08], [-2.92, 7.82, 30.15], [-1.98, 5.96, 28.63], [-4.16, 7.2, 27.81], [-3.23, 5.34, 26.24], [-2.92, 7.83, 25.5], [-1.97, 5.94, 23.85], [-4.14, 7.21, 23.19], [-0.7, 6.62, 21.45], [-2.92, 7.84, 20.84], [1.13, 2.84, 31.08], [1.44, 5.33, 30.15], [-3.85, 9.7, 28.63], [0.2, 4.71, 27.81], [1.13, 2.84, 26.24], [1.43, 5.34, 25.44], [-3.88, 9.71, 23.85], [0.19, 4.72, 23.06], [-2.59, 10.35, 21.46], [1.5, 5.24, 20.73], [-0.74, 6.58, 31.08], [-0.43, 9.07, 30.15], [0.51, 7.21, 28.63], [-1.67, 8.45, 27.81], [-0.74, 6.58, 26.24], [-0.41, 9.07, 25.46], [0.54, 7.23, 23.75], [-1.7, 8.45, 23.19], [-1.38, 1.59, 20.65], [-0.5, 9.07, 20.9]], "relaxed_positions_A": [[-1.55, 4.67, 7.6], [-3.11, 3.12, 7.32], [-3.11, 3.12, 9.52], [-1.56, 4.67, 9.71], [-1.56, 4.67, 11.87], [-3.11, 3.11, 11.87], [-2.93, 3.14, 14.01], [-1.58, 4.79, 14.2], [-1.52, 4.57, 16.45], [-3.17, 3.07, 16.3], [-3.07, 3.25, 18.53], [-1.59, 4.74, 18.78], [-1.55, 7.79, 7.6], [-3.11, 6.23, 7.32], [-3.11, 6.23, 9.52], [-1.56, 7.79, 9.71], [-1.56, 7.79, 11.87], [-3.11, 6.23, 11.87], [-3.12, 6.35, 14.09], [-1.47, 7.86, 13.99], [-1.65, 7.73, 16.16], [-3.06, 6.11, 16.33], [-3.21, 6.22, 18.49], [-1.55, 7.77, 18.3], [-4.67, 4.67, 7.6], [-3.11, 9.34, 7.32], [-3.11, 9.34, 9.52], [-4.67, 4.67, 9.71], [-4.67, 4.67, 11.87], [-3.11, 9.34, 11.87], [-3.09, 9.46, 14.01], [-4.53, 4.64, 14.16], [-4.66, 4.67, 16.45], [-3.11, 9.37, 16.24], [-3.1, 9.35, 18.39], [-4.67, 4.61, 18.77], [-4.67, 7.79, 7.6], [-6.22, 6.23, 7.32], [-6.23, 6.23, 9.52], [-4.67, 7.79, 9.71], [-4.67, 7.79, 11.87], [-6.23, 6.23, 11.87], [-6.21, 6.03, 14.0], [-4.77, 7.82, 13.97], [-4.55, 7.72, 16.13], [-6.24, 6.24, 16.23], [-6.17, 6.08, 18.44], [-4.7, 7.81, 18.25], [1.56, 4.67, 7.6], [0.01, 3.12, 7.32], [0.0, 3.12, 9.52], [1.56, 4.67, 9.71], [1.56, 4.67, 11.87], [0.0, 3.11, 11.87], [-0.2, 3.11, 14.01], [1.47, 4.59, 14.17], [1.54, 4.65, 16.41], [0.09, 3.05, 16.19], [0.05, 3.2, 18.37], [1.57, 4.66, 18.73], [-1.55, 1.56, 7.6], [0.01, 6.23, 7.32], [0.0, 6.23, 9.52], [-1.56, 1.56, 9.71], [-1.56, 1.56, 11.87], [0.0, 6.23, 11.87], [0.02, 6.17, 14.0], [-1.52, 1.39, 14.07], [-1.55, 1.66, 16.29], [0.01, 6.24, 16.27], [-0.11, 6.16, 18.4], [-1.54, 1.54, 18.39], [-2.62, 10.24, 31.17], [-5.42, 6.5, 30.25], [-4.48, 4.64, 28.72], [2.68, 5.88, 27.9], [-2.62, 10.24, 26.33], [-5.44, 6.5, 25.53], [-4.5, 4.63, 23.92], [2.67, 5.85, 23.15], [-3.28, 5.21, 21.5], [-5.36, 6.58, 20.94], [-1.38, 1.52, 31.17], [-1.06, 4.01, 30.25], [-0.12, 2.15, 28.72], [-2.3, 3.39, 27.9], [-1.37, 1.52, 26.33], [-1.04, 4.0, 25.54], [-0.16, 2.1, 23.74], [-2.3, 3.43, 23.23], [1.11, 2.77, 21.46], [-1.12, 4.04, 20.85], [-3.24, 5.25, 31.17], [-2.93, 7.74, 30.25], [-1.99, 5.88, 28.72], [-4.17, 7.13, 27.9], [-3.24, 5.26, 26.33], [-2.93, 7.75, 25.59], [-1.98, 5.87, 23.94], [-4.14, 7.11, 23.25], [-0.71, 6.47, 21.57], [-2.9, 7.74, 20.9], [1.12, 2.76, 31.17], [1.43, 5.25, 30.25], [-3.86, 9.62, 28.72], [0.19, 4.63, 27.9], [1.12, 2.77, 26.33], [1.43, 5.27, 25.52], [-3.87, 9.63, 23.9], [0.19, 4.63, 23.18], [-2.56, 10.3, 21.39], [1.45, 5.22, 20.79], [-0.75, 6.5, 31.17], [-0.44, 8.99, 30.25], [0.5, 7.13, 28.72], [-1.68, 8.37, 27.9], [-0.75, 6.51, 26.33], [-0.42, 9.0, 25.56], [0.55, 7.16, 23.79], [-1.72, 8.37, 23.28], [-1.41, 1.5, 20.48], [-0.45, 8.89, 21.03]], "largest_force_eV_per_A": 0.073}, "run_times": ["structure search with the learned potential PET-MAD and D3 (122 atoms): 164 s on 16 vCPUs (Intel Xeon).", "r²SCAN+rVV10 relaxation of a slab in our DFT code, 6 runs (50 to 122 atoms): 33 to 1,338 s each on 16 vCPUs (AMD EPYC, Intel Xeon).", "r²SCAN+rVV10 single point of a slab in our DFT code, 3 runs (50 to 122 atoms): 64 to 293 s each on 16 vCPUs (Intel Xeon)."]}